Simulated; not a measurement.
{"formula": "La2NiSnO6", "space_group": "P2_1/c", "property": "dielectric response", "method": {"name": "r²SCAN+U (U = 2.4 eV on Ni) finite displacements for the vibrations and the Born charges, by forces and Berry phases, and HSE06 perturbation theory for the electronic permittivity, at 0 K, in its magnetic order and averaged over that order's domains", "program": "dft", "known_error": "In our tests of this method on magnetic insulators in which HSE06 gave a value, most of them with a U, the electronic permittivity was typically 5% from the measured one (12 crystals, whose mean errors reached 10%), and the static one typically 7% (15, many measured at room temperature, whose mean errors reached 21%)."}, "notes": ["Perturbation theory here doesn't take r²SCAN with spin, so the electronic permittivity is HSE06's, on the same structure.", "The indices and the reflectance, at normal incidence, hold well below the gap and above the vibrations, and the polarisability is by Clausius and Mossotti's relation. A single permittivity is a mean over directions, and the single index and the reflectance follow from the mean electronic permittivity. The principal indices are listed lowest first, and the birefringence is their spread.", "Tensors have x along a and y in the plane of a and b, and a Born tensor is that of the atom at its site's listed position, with a row for each direction of the field. An element's sites are numbered in the structure's order.", "The listed frequencies are harmonic, at Γ and transverse, with each degenerate set given once. Stability away from Γ wasn't calculated.", "The values leave out spin–orbit coupling.", "The remaining notes are on the crystal's structure and ground state.", "In our tests on oxides of divalent Mn or Ni, the gap in r²SCAN with a U was mostly too narrow, by up to 1.8 eV.", "r²SCAN+U can choose the wrong magnetic order, or give one to a crystal that really has none."], "structure": {"cell": {"a": 5.632, "b": 5.738, "c": 9.773, "beta": 124.9}, "sites": [["La", "4e", 0.238, 0.0449, 0.7493], ["Ni", "2a", 0, 0, 0], ["Sn", "2d", 0.5, 0, 0.5], ["O", "4e", 0.1593, 0.2043, 0.4516], ["O", "4e", 0.2471, 0.7087, 0.4502], ["O", "4e", 0.3439, 0.0269, 0.2516]], "relaxed_in": "r²SCAN+U (U = 2.4 eV on Ni)", "starting_structure": "a calculated one from the Alexandria database"}, "values": {"static_permittivity": 20.3, "electronic_permittivity": 4.33, "ionic_permittivity": 16.0, "refractive_index": 2.08, "principal_refractive_indices": [2.068, 2.082, 2.095], "birefringence": 0.028, "reflectance_below_the_gap": 0.123, "electronic_polarisability_Å3_per_formula_unit": 16.3, "static_permittivity_tensor": [[20.5, 0, 0.2], [0, 20.3, 0], [0.2, 0, 20.2]], "electronic_permittivity_tensor": [[4.39, 0, 0.01], [0, 4.33, 0], [0.01, 0, 4.28]], "born_charges_e": [{"site": "La", "mean": 4.23, "tensor": [[4.41, 0.31, 0.06], [0.13, 4.23, -0.03], [-0.05, 0.03, 4.03]]}, {"site": "Ni", "mean": 2.13, "tensor": [[2.12, 0.08, -0.07], [0.03, 2.13, 0.08], [0, 0.04, 2.14]]}, {"site": "Sn", "mean": 4.03, "tensor": [[4.03, 0.07, 0.02], [0.17, 4.01, -0.16], [0.18, -0.05, 4.06]]}, {"site": "O1", "mean": -2.42, "tensor": [[-2.5, 0.08, -0.03], [0.09, -2.48, -0.06], [-0.04, -0.12, -2.28]]}, {"site": "O2", "mean": -2.43, "tensor": [[-2.38, -0.11, -0.1], [-0.13, -2.64, -0.22], [-0.08, -0.24, -2.28]]}, {"site": "O3", "mean": -2.45, "tensor": [[-2.6, 0.33, 0.09], [0.3, -2.19, 0.04], [0.09, 0.06, -2.57]]}], "infrared_active_frequencies_cm-1": [83, 109, 112, 145, 146, 148, 154, 159, 173, 208, 224, 232, 239, 244, 246, 253, 264, 274, 275, 293, 319, 341, 348, 357, 384, 436, 484, 543, 544, 548, 556, 562, 570], "permittivity_that_each_adds": [0.11, 0.3, 0.11, 0.76, 1.83, 1.67, 1.69, 1.13, 0.05, 0.13, 0.17, 0.01, 0.74, 0.65, 0.43, 0.01, 0.51, 0.07, 0.38, 1.94, 0.12, 0.04, 1.06, 1.47, 0.08, 0.0, 0.05, 0.0, 0.16, 0.05, 0.17, 0.0, 0.12], "other_optical_frequencies_cm-1": [94, 103, 129, 131, 145, 157, 171, 196, 210, 252, 294, 305, 330, 348, 399, 405, 409, 452, 461, 465, 492, 599, 636, 649], "highest_polar_longitudinal_frequency_cm-1": 642}, "ground_state": {"method": "r²SCAN+U", "program": "dft", "energy_above_hull_meV_per_atom": 4, "magnetic_order": "antiferromagnetic"}, "notes_on_the_results": {"notes": ["Of the 16.0 that the ions add to the mean permittivity, 1.94 comes from the vibration at 293 cm⁻¹ (kinetic energy 65% O and 31% Sn), 1.83 from that at 146 cm⁻¹ (31% O, 30% La, 21% Ni and 18% Sn) and 1.69 from that at 154 cm⁻¹ (37% La, 25% Ni, 20% O and 18% Sn). The lowest vibration that adds 0.1 or more is at 83 cm⁻¹ (81% La), and adds 0.11. The polar vibrations' mean frequency, weighted by what each adds and taken over inverse squares, is 186 cm⁻¹.", "The lowest optical vibration's kinetic energy is 81% La, and the highest one's 100% O.", "The structure's symmetry forbids piezoelectricity.", "For comparison, the crystal was relaxed again and calculated wholly in PBEsol, with a U of 6.2 eV on Ni. Its volume there is 1.0% smaller. Its gap on the k-mesh is then 3.43 eV. That gives a mean electronic permittivity of 5.00 and a static one of 21.2, with the lowest vibration at 80 cm⁻¹. That relaxation, and any run in PBEsol with phonons or Berry phases, count in this record's times, but not in its values."]}, "run_times": {"this_property": ["r²SCAN+U finite-difference Γ-point phonons with their ground state (40 atoms, 16 k-points, spin-polarised): 45 min on 16 vCPUs (AMD EPYC).", "r²SCAN+U single point with Berry-phase polarisation, 61 runs (40 atoms, 3×3×3 k-mesh, spin-polarised): 28 to 57 s each on 16 vCPUs (AMD EPYC), summing to 45 min.", "HSE06 single point (40 atoms, 8 k-points, spin-polarised): 88 s on 16 vCPUs (AMD EPYC).", "HSE06 DFPT permittivity and Born charges with their ground state (40 atoms, 8 k-points, further k-points of its own for the field's response, spin-polarised): 19 min on 32 vCPUs (AMD EPYC).", "PBEsol+U single point, 2 runs (40 atoms, spin-polarised): 17 s (16 k-points) and 42 s (96 k-points) on 16 vCPUs (AMD EPYC).", "PBEsol+U relaxation (40 atoms, 16 k-points, spin-polarised, 5 steps): 27 s on 16 vCPUs (AMD EPYC).", "PBEsol+U single point with band energies, 2 runs (40 atoms, 96 k-points, spin-polarised): 46 s (bands at 17 k-points) and 1.9 min (bands at 92 k-points) on 16 vCPUs (AMD EPYC).", "PBEsol+U DFPT Γ-point phonons, permittivity and Born charges with their ground state (40 atoms, 16 k-points, further k-points of its own for the field's response, spin-polarised): 5.7 min on 16 vCPUs (AMD EPYC).", "Together these used 37 vCPU-hours."]}}